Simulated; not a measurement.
{"title": "First ligand exchange, on hydroxylated anatase TiO₂(001), with 4.7 terminal OH per nm²: Zr(NMe₂)₄ binds at O–H and loses NMe₂ as HNMe₂", "sort": "first ligand exchange", "process": "Steps of this sort occur in a precursor's half-cycle of atomic layer deposition. These molecules and this surface are one of many combinations that were calculated for comparison, and need not be a working process.", "equation": "O–H* + Zr(NMe₂)₄ → O–Zr(NMe₂)₃* + HNMe₂", "notation": "A star marks what is bound to the surface. NMe₂ is dimethylamido.", "surface": "hydroxylated anatase TiO₂(001), with 4.7 terminal OH per nm²", "molecules": ["Zr(NMe₂)₄, tetrakis(dimethylamido)zirconium (TDMAZ)", "HNMe₂, dimethylamine"], "series": [{"series": "on several surfaces: Zr(NMe₂)₄ binds at X–H and loses NMe₂ as HNMe₂", "what_changes": "the surface", "here": "hydroxylated anatase TiO₂(001), with 4.7 terminal OH per nm²"}, {"series": "on hydroxylated anatase TiO₂(001), with 4.7 terminal OH per nm²: M(NMe₂)₄ binds at O–H and loses NMe₂ as HNMe₂", "what_changes": "the central atom M", "here": "Zr"}, {"series": "on hydroxylated anatase TiO₂(001), with 4.7 terminal OH per nm²: ZrL₄ binds at O–H and loses L as HL", "what_changes": "the ligand L", "here": "NMe₂"}, {"series": "on hydroxylated anatase TiO₂(001), with 4.7 terminal OH per nm²: a precursor of Zr binds at O–H and loses NMe₂ as HNMe₂", "what_changes": "the rest of the precursor", "here": "Zr(NMe₂)₄"}], "method": {"slab": "The slab was cut from the bulk crystal, with 4 trilayers, of which the lowest 2 are held. Split water has opened every third row of its Ti–O–Ti bridges, at places that were sought with the learned potential PET-MAD and ranked in r²SCAN+rVV10. Its back has the same ending, which is held too. The cell has r²SCAN+rVV10's own lattice constants. The spacing of the opened rows is this cell's, and the slab leaves out the real clean face's reconstruction. One OH in six gives no hydrogen bond. For this record DFT relaxed all but the 63 held atoms of the slab's 126 (Ti₃₆H₁₂O₇₈), in a periodic cell of 11.33 by 11.33 Å at 90° (1.28 nm²) that is 32.5 Å high.", "dft": "Plane-wave PAW DFT in our DFT code, with a cutoff of 540 eV (around which the plane waves fade out), a 2×2 mesh of k-points shifted from Γ by 0.5 and 0.5 of a step, Gaussian smearing of 0.01 eV and a dipole correction. Each gas is one molecule in a box, at the same cutoff. Structures were converged on r²SCAN+rVV10's own forces, to 0.03 eV/Å unless a doubt says otherwise, by our optimiser, in which a learned potential only chooses the next point. Each energy is then a single point with a search for lower electronic states, magnetic ones included. The values in HSE06-D3(BJ), rev-vdW-DF2, RPBE and ωB97M-V are such single points on r²SCAN+rVV10's structures, and not those methods' own minima or saddles. RPBE has no dispersion term, so can put a state that dispersion binds, as it does a large adsorbed molecule, far too high.", "search": "Paths were searched with the potential PET-MAD (PET-MAD-S 1.6, learned from r²SCAN without spin), with D3(BJ) added. From 26 choices of reacting atoms it relaxed 234 poses with the bonds half made, tried to climb from 34 of them to saddles, and drove the bonds from 20 other starts, and found 19 paths, repeats included. The choices were of these sorts: at an OH bonded to one Ti, with that group's own hydrogen; at an OH bonded to one Ti, with the proton of a neighbour, an OH bonded to one Ti; at an OH bonded to one Ti, with that group's own hydrogen, from a start that also touches an OH bonded to one Ti; at an OH bonded to one Ti, with that group's own hydrogen, from a start that also touches an O atom bonded to three Ti. A second learned potential made 182 further searches for saddles and relaxed 200 poses of the adsorbed gas. The path that is given began as the second potential's proposal. 5 of the lowest paths were then tried in DFT. The record gives one that runs downhill from the gas if there is one, and otherwise the lowest, preferring those without side reactions. A lower path, or another reaction altogether, may exist. Any barrier between the gas and the path's start wasn't searched for in DFT.", "zero_point_terms": "They are harmonic, from the vibrations of 21 atoms at and around the reacting bonds, with all the others held. Each is for r²SCAN+rVV10's own states, and needn't suit a method whose value is between others. None is given for a value whose free molecule isn't wholly among those atoms.", "warnings": "The optimiser's points go through the program's interface for dynamics, which can warn of a trajectory's energy whenever the search jumps to an unrelated structure. A real change of electronic state at a given structure shows against its single point, and is then listed as a doubt."}, "known_errors": ["This sort of step missed our check against measurements. Against 4 measured apparent activation energies, of silanes with silica's OH and of water with Al–CH₃, with zero-point terms added, r²SCAN+rVV10 was off by 0.27 eV on average (31% of their mean size), and too low in 2. On the same structures the error was 0.26 eV (30%) in HSE06-D3(BJ), 0.28 eV (33%) in rev-vdW-DF2, 0.48 eV (56%) in RPBE. Of 5 differences over 0.3 eV between those cases, r²SCAN+rVV10 had the right sign in 3, and was off by 0.45 eV (55%) on average. One reference was measured in supercritical CO₂, and one is our slope through two measured rates. No barrier of a metal precursor, or on a nitride, was checked. As a rough test of energies, one molecule's ligand exchanges in r²SCAN+rVV10 released this share of a whole cycle's measured heat, which includes the film's condensation: 72% for Al₂O₃.", "In 97 random steps of this kind, searched with one potential, a second search with twice the tries found a path more than 0.1 eV lower, or one with no barrier, in 16, where barriers averaged 0.9 eV. Three slower ones hadn't ended, and neither search can find a mechanism that wasn't among its routes.", "On our structures, mostly of non-metals, VASP's single points repeated 133 of r²SCAN+rVV10's barriers to 0.008 eV on average (1% of their mean size), and 159 reaction energies to 0.012 eV (1%). A finer k-mesh moved such values by under 0.01 eV on average (under 1%), and by 0.17 eV at most.", "Energies are electronic ones, extrapolated to no smearing, with no zero-point, thermal or entropy terms and no spin–orbit coupling. They hold for this slab and coverage, and the slab's size wasn't varied for this case."], "reacting_bonds": {"site_and_mechanism": "at an OH bonded to one Ti, with the proton of a neighbour, an OH bonded to one Ti", "bonds_to_form": ["H125–N129", "Zr127–O119"], "bonds_to_break": ["O118–H125"], "bonds_free_to_break_or_stay": ["Zr127–N129"]}, "outcome": "No barrier was found along this path. DFT followed it downhill to the reacted state. It starts 0.42 eV below the reactants apart, with the gas's nearest atom 2.5 Å from one of the surface's. The path's largest rise is from the path's end to the products apart.", "values": [{"quantity": "barrier from the path's start to its end", "definition": "No saddle was found, in r²SCAN+rVV10. The other methods didn't test that.", "eV": {"r²SCAN+rVV10": 0.0}}, {"quantity": "largest rise, with further reactions", "definition": "Each method's own largest rise from one state to a later one, between the reactants and the products, among the states that it calculated. In r²SCAN+rVV10 it's from the path's end to the products apart. It isn't that of the equation as written, since other bonds have changed too (in the surface after the step, H126–N147 formed; in the path's end, H126–N147 formed).", "eV": {"r²SCAN+rVV10": 1.03, "HSE06-D3(BJ)": 0.93, "rev-vdW-DF2": 0.91, "RPBE": 0.0, "ωB97M-V": 0.98}, "agreement": "The slab's 4 methods with dispersion span 0.12 eV, or 12% of r²SCAN+rVV10's value.", "zero_point_term_to_add_eV": {"r²SCAN+rVV10": -0.11}}, {"quantity": "reaction energy, with further reactions", "definition": "The energy of the products apart less that of the reactants apart. It's negative where the step releases energy. The surface after was relaxed from this path's end, and may not be in its lowest form. It isn't that of the equation as written, since other bonds have changed too (in the surface after the step, H126–N147 formed).", "eV": {"r²SCAN+rVV10": -2.75, "HSE06-D3(BJ)": -2.88, "rev-vdW-DF2": -2.47, "RPBE": -1.41, "ωB97M-V": -2.88}, "agreement": "The slab's 4 methods with dispersion agree on the sign, and span 0.41 eV, or 15% of r²SCAN+rVV10's value. RPBE, without dispersion, has the same sign as r²SCAN+rVV10."}, {"quantity": "reaction energy to the lowest product found", "definition": "The same equation's energy, to the lowest product of a separate search over sites and conformers, which a learned potential proposed and DFT relaxed. No path to that product was calculated. This case's series take this value. Its route or site, before it relaxed: at an OH bonded to one Ti, with that group's own hydrogen, from a start that also touches an O atom bonded to three Ti. In it O96 is bonded to Ti105, Ti81 and Ti108; O119 is bonded to Ti108 and Zr127; Zr127 is bonded to O119, N147, O113, O112, N156 and N129.", "eV": {"r²SCAN+rVV10": -2.17, "HSE06-D3(BJ)": -2.0, "rev-vdW-DF2": -1.54, "RPBE": 1.0}, "agreement": "The slab's 3 methods with dispersion agree on the sign, and span 0.63 eV, or 29% of r²SCAN+rVV10's value. RPBE, without dispersion, has the opposite sign to r²SCAN+rVV10."}, {"quantity": "reaction energy before anything leaves, with further reactions", "definition": "The energy of the path's end less that of the reactants apart. It isn't that of the equation as written, since other bonds have changed too (in the path's end, H126–N147 formed).", "eV": {"r²SCAN+rVV10": -3.78, "HSE06-D3(BJ)": -3.81, "rev-vdW-DF2": -3.38, "RPBE": -1.26, "ωB97M-V": -3.86}, "agreement": "The slab's 4 methods with dispersion agree on the sign, and span 0.48 eV, or 13% of r²SCAN+rVV10's value. RPBE, without dispersion, has the same sign as r²SCAN+rVV10."}, {"quantity": "desorption energy of what leaves, with further reactions", "definition": "The energy of the products apart less that of the path's end. It includes the surface's relaxation afterwards, and no barrier to it was searched for. It isn't that of the equation as written, since other bonds have changed too (in the surface after the step, H126–N147 formed; in the path's end, H126–N147 formed).", "eV": {"r²SCAN+rVV10": 1.03, "HSE06-D3(BJ)": 0.93, "rev-vdW-DF2": 0.91, "RPBE": -0.14, "ωB97M-V": 0.98}, "agreement": "The slab's 4 methods with dispersion agree on the sign, and span 0.12 eV, or 12% of r²SCAN+rVV10's value. RPBE, without dispersion, has the opposite sign to r²SCAN+rVV10.", "zero_point_term_to_add_eV": {"r²SCAN+rVV10": -0.11}}], "states": {"about": "All of these are r²SCAN+rVV10's, unless a key names another method. An atom's number is its place in the cell, and a bonded neighbour is any atom within about 1.3 times the sum of the covalent radii, which at a saddle can be a mere contact. Energies count from the surface before the step, with any arriving gas far away. Stiff vibrations are the harmonic ones above 1300 cm⁻¹, of the atoms around the reacting bonds alone. A slab's gap and edges are those of the whole thin slab at its k-points, surface states and underside included, so they aren't the material's own. Those points omit Γ, so they can overstate even the slab's gap, and serve only to compare states. Where a molecule has no bound empty level, its LUMO is a state of its box. The dipole is the whole cell's, and is positive where its positive end is on top.", "in_order": [{"state": "the surface before the step", "is": "a minimum", "lengths_Å": {"O118–H125": 0.97}, "stiff_vibrations_per_cm": [3110, 3616, 3819], "bonded_neighbours_Å": {"O118": "H125 0.97, Ti104 1.84", "O119": "H122 0.99, Ti108 1.75", "H125": "O118 0.97"}, "bader_charges_e": {"O118": -1.18, "O119": -1.13, "H125": 0.62}, "gap_eV": {"r²SCAN+rVV10": 3.1, "HSE06-D3(BJ)": 4.25}, "band_edges_from_the_vacuum_eV": {"r²SCAN+rVV10": {"highest_filled": -8.0, "lowest_empty": -4.9}, "HSE06-D3(BJ)": {"highest_filled": -8.79, "lowest_empty": -4.54}}, "dipole_e_Å": 0.01}, {"state": "the arriving gas", "is": "a molecule of ZrC₈H₂₄N₄", "lengths_Å": {"Zr127–N129": 2.06}, "bonded_neighbours_Å": {"Zr127": "N156 2.06, N138 2.06, N147 2.06, N129 2.06", "N129": "C130 1.44, C128 1.45, Zr127 2.06"}, "bader_charges_e": {"Zr127": 2.36, "N129": -1.26}, "homo_lumo_gap_eV": {"r²SCAN+rVV10": 4.14, "HSE06-D3(BJ)": 4.75}}, {"state": "the path's start", "is": "no minimum, but the point from which DFT's free relaxation began, as the potential's search placed it", "energy_eV": -0.42, "lengths_Å": {"H125–N129": 3.66, "Zr127–O119": 4.85, "O118–H125": 0.97, "Zr127–N129": 2.05}}, {"state": "the path's end", "is": "a minimum", "energy_eV": -3.78, "lengths_Å": {"H125–N129": 1.02, "Zr127–O119": 2.42, "O118–H125": 3.28, "Zr127–N129": 2.41}, "bonded_neighbours_Å": {"O118": "Ti104 1.78, Zr127 2.09", "O119": "H122 0.99, Ti108 1.86, Zr127 2.42", "H125": "N129 1.02", "Zr127": "N156 2.04, N138 2.05, N147 2.38, N129 2.41, O118 2.09, O119 2.42", "N129": "H125 1.02, C128 1.47, C130 1.48, Zr127 2.41"}, "bader_charges_e": {"O118": -1.19, "O119": -1.23, "H125": 0.4, "Zr127": 2.48, "N129": -1.12}, "gap_eV": {"r²SCAN+rVV10": 1.44, "HSE06-D3(BJ)": 2.39}, "dipole_e_Å": 1.08, "other_bonds_since_the_reactants": "O118–Zr127 and H126–N147 formed, and O123–H126 parted"}, {"state": "the surface after the step", "is": "a minimum", "lengths_Å": {"Zr127–O119": 2.22}, "stiff_vibrations_per_cm": [1464, 3036, 3714], "bonded_neighbours_Å": {"O118": "Ti104 1.75, Zr127 2.03", "O119": "H122 0.97, Ti108 1.94, Zr127 2.22", "Zr127": "N138 2.02, N156 2.05, N147 2.34, O118 2.03, O119 2.22"}, "bader_charges_e": {"O118": -1.16, "O119": -1.24, "Zr127": 2.48}, "gap_eV": {"r²SCAN+rVV10": 1.46, "HSE06-D3(BJ)": 2.42}, "band_edges_from_the_vacuum_eV": {"r²SCAN+rVV10": {"highest_filled": -4.96, "lowest_empty": -3.49}, "HSE06-D3(BJ)": {"highest_filled": -5.56, "lowest_empty": -3.14}}, "dipole_e_Å": 1.0, "other_bonds_since_the_reactants": "O118–Zr127 and H126–N147 formed, and O123–H126 parted"}, {"state": "the leaving gas", "is": "a molecule of C₂H₇N", "lengths_Å": {"H125–N129": 1.01}, "bonded_neighbours_Å": {"H125": "N129 1.01", "N129": "H125 1.01, C130 1.45, C128 1.45"}, "bader_charges_e": {"H125": 0.34, "N129": -1.03}, "homo_lumo_gap_eV": {"r²SCAN+rVV10": 5.15, "HSE06-D3(BJ)": 5.6}}]}, "structures": {"about": "Positions in Å of the reacting groups and the atoms that hold them, with the vacuum along +z. The slab is periodic in its plane, so two bonded atoms may be printed a cell apart. The minima and saddles are r²SCAN+rVV10's.", "the path's start": "Ti104 7.54 1.39 15.49; Ti108 7.56 6.06 15.56; O118 7.30 2.49 16.96; O119 7.62 5.06 17.01; H122 7.57 4.07 17.07; H125 6.39 2.47 17.31; H126 10.45 2.37 17.62; Zr127 8.01 3.81 21.68; C128 5.36 2.67 21.06; N129 6.20 3.80 20.71; C130 5.55 4.73 19.83; H131 4.44 2.99 21.57; H132 5.07 2.09 20.18; H133 5.89 2.00 21.75; H134 5.25 4.25 18.88; H135 6.21 5.56 19.58; H136 4.63 5.14 20.27; C137 8.28 3.01 24.74; N138 7.62 3.80 23.72; C139 6.59 4.65 24.29; H140 7.56 2.38 25.29; H141 9.03 2.35 24.30; H142 8.78 3.64 25.49; H143 6.07 5.20 23.51; H144 7.01 5.38 25.00; H145 5.84 4.06 24.84; C146 8.93 1.02 20.32; N147 9.15 2.19 21.13; C148 10.46 2.22 21.74; H149 7.94 1.04 19.87; H150 9.02 0.09 20.91; H151 9.68 0.94 19.51; H152 10.59 3.14 22.34; H153 10.63 1.37 22.42; H154 11.27 2.22 20.99; C155 10.11 5.69 20.27; N156 8.96 5.55 21.14; C157 8.50 6.82 21.65; H158 10.46 4.70 19.95; H159 9.87 6.26 19.37; H160 10.94 6.20 20.78; H161 7.63 6.69 22.31; H162 9.28 7.33 22.24; H163 8.20 7.50 20.84", "the path's end": "Ti104 7.55 1.30 15.50; Ti108 7.55 6.02 15.50; O118 7.54 2.35 16.94; O119 7.63 4.80 16.90; H122 7.66 3.89 16.49; H125 5.08 4.30 17.85; H126 10.13 2.38 18.08; Zr127 7.53 3.29 18.80; C128 4.36 3.94 19.69; N129 5.41 4.46 18.80; C130 5.51 5.93 18.95; H131 4.70 4.01 20.73; H132 3.44 4.52 19.58; H133 4.16 2.90 19.45; H134 4.55 6.40 18.70; H135 6.28 6.32 18.29; H136 5.78 6.16 19.98; C137 5.94 0.85 19.40; N138 6.74 1.88 20.05; C139 6.82 1.64 21.47; H140 4.94 0.77 19.84; H141 5.81 1.06 18.33; H142 6.42 -0.14 19.48; H143 7.50 2.35 21.96; H144 7.20 0.63 21.68; H145 5.84 1.72 21.96; C146 9.47 0.69 18.95; N147 9.62 2.16 18.95; C148 10.50 2.57 20.05; H149 8.83 0.38 18.13; H150 9.02 0.38 19.89; H151 10.44 0.21 18.83; H152 10.74 3.63 19.96; H153 10.00 2.40 21.01; H154 11.43 1.99 20.04; C155 9.35 5.88 19.31; N156 8.41 4.87 19.74; C157 8.01 5.05 21.12; H158 9.70 5.66 18.30; H159 8.88 6.87 19.31; H160 10.22 5.93 19.97; H161 7.19 4.37 21.39; H162 8.84 4.86 21.82; H163 7.65 6.07 21.30"}, "notes_on_the_results": {"doubts": ["By the path's end, H126–N147 formed, and O123–H126 parted too. The equation doesn't show that, and the energies include it."]}, "run_times": ["search for the step's paths with the learned potential PET-MAD and D3(BJ) (163 atoms): 10,617 s on 16 vCPUs (AMD EPYC).", "first guesses at the step's saddles with the learned potential PET-MAD and D3(BJ) (163 atoms): 937 s on 16 vCPUs (AMD EPYC).", "searches for saddles and their ends with a learned potential, and not DFT, 3 runs (163 atoms): 51 to 286 s each on one shared H100.", "turning groups about their bonds, with no energies: 3 s on 4 vCPUs (AMD EPYC).", "relaxations with a learned potential, and not DFT, 2 runs (153 to 163 atoms): 49 to 56 s each on one shared H100.", "checks of the proposed structures with the learned potential PET-MAD and D3(BJ), 2 runs (163 atoms): 88 to 1,000 s each on 8 vCPUs (AMD EPYC).", "r²SCAN+rVV10 relaxation in our DFT code, with the learned potential PET-MAD choosing the steps, 12 runs (126 to 163 atoms): 84 to 2,048 s each on 16 vCPUs (AMD EPYC, Intel Xeon).", "r²SCAN+rVV10 single point in our DFT code, with a search for lower electronic states, 14 runs (126 to 163 atoms): 267 to 1,506 s each on 16 vCPUs (AMD EPYC, Intel Xeon, Intel Xeon Platinum 8488C).", "r²SCAN+rVV10 relaxation of a molecule in our DFT code, with the learned potential PET-MAD choosing the steps (37 atoms): 56 s on 16 vCPUs (AMD EPYC).", "r²SCAN+rVV10 single point of a molecule in our DFT code, with a search for lower electronic states (37 atoms): 48 s on 16 vCPUs (AMD EPYC).", "r²SCAN+rVV10 search for saddles and their ends in our DFT code, with the learned potential PET-MAD choosing the steps (163 atoms): 13,334 s on 16 vCPUs (AMD EPYC).", "search for the lowest product with the learned potential PET-MAD and D3(BJ) (163 atoms): 1,746 s on 16 vCPUs (AMD EPYC).", "relaxations with the learned potential PET-MAD and D3(BJ) (153 atoms): 260 s on 16 vCPUs (AMD EPYC).", "r²SCAN+rVV10 relaxation of a molecule in our DFT code, with the learned potential PET-MAD choosing the steps, 2 runs (10 atoms): 26 to 32 s each on 8 vCPUs (AMD EPYC).", "r²SCAN+rVV10 single point of a molecule in our DFT code, with a search for lower electronic states, 2 runs (10 atoms): 25 to 34 s each on 8 vCPUs (AMD EPYC, AMD EPYC 9755).", "rev-vdW-DF2 single point in our DFT code, with a search for lower electronic states, 2 runs (126 to 153 atoms): 136 to 484 s each on 16 vCPUs (AMD EPYC).", "RPBE single point in our DFT code, with a search for lower electronic states, 2 runs (126 to 153 atoms): 183 to 377 s each on 16 vCPUs (AMD EPYC).", "HSE06-D3(BJ) single point in our DFT code, with a search for lower electronic states (153 atoms): 42 s on one H100.", "rev-vdW-DF2 single point of a molecule in our DFT code, with a search for lower electronic states (37 atoms): 21 s on 16 vCPUs (AMD EPYC).", "RPBE single point of a molecule in our DFT code, with a search for lower electronic states (37 atoms): 14 s on 16 vCPUs (AMD EPYC).", "HSE06-D3(BJ) single point of a molecule in our DFT code, with a search for lower electronic states (37 atoms): 14 s on one H200.", "ωB97M-V single point of a molecule in our DFT code, with a search for lower electronic states (37 atoms): 23 s on one H200.", "rev-vdW-DF2 single point of a molecule in our DFT code, with a search for lower electronic states (10 atoms): 20 s on 8 vCPUs (AMD EPYC).", "RPBE single point of a molecule in our DFT code, with a search for lower electronic states (10 atoms): 13 s on 8 vCPUs (AMD EPYC).", "HSE06-D3(BJ) single point of a molecule in our DFT code, with a search for lower electronic states (10 atoms): 24 s on 8 vCPUs (AMD EPYC).", "ωB97M-V single point of a molecule in our DFT code, with a search for lower electronic states (10 atoms): 57 s on 8 vCPUs (AMD EPYC).", "HSE06-D3(BJ) single point in our DFT code, with a search for lower electronic states (126 atoms): 34 s on one H200.", "ωB97M-V single point in our DFT code, with a search for lower electronic states (126 atoms): 102 s on one H100.", "rev-vdW-DF2 single points on 2 structures in our DFT code, with a search for lower electronic states (163 atoms): 1,284 s on 16 vCPUs (Intel Xeon).", "RPBE single points on 2 structures in our DFT code, with a search for lower electronic states (163 atoms): 582 s on 16 vCPUs (AMD EPYC 9755).", "HSE06-D3(BJ) single points on 2 structures in our DFT code, with a search for lower electronic states (163 atoms): 85 s on one H100.", "ωB97M-V single points on 2 structures in our DFT code, with a search for lower electronic states (163 atoms): 288 s on one H100.", "r²SCAN+rVV10 force constants by finite differences in our DFT code, 4 runs (37 to 163 atoms): 499 to 2,958 s each on 16 vCPUs (AMD EPYC, Intel Xeon).", "r²SCAN+rVV10 force constants by finite differences in our DFT code (10 atoms): 162 s on 8 vCPUs (AMD EPYC)."]}